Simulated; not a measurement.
{"formula": "Ca4(CN2)N2", "space_group": "Pnma", "property": "point defect", "of": {"defect": "La on Ca's site", "site": ["Ca", "4c", 0.1403, 0.25, 0.7605]}, "method": {"name": "HSE06 supercell at one k-point, with the atoms held where r²SCAN left them after a search in PBEsol, and corrected for its size", "program": "VASP 6.6.1, with our DFT code for the band gap and the permittivities, and pydefect 0.10.1 for the correction"}, "notes": ["Where La has a partly filled d or f shell, its levels are less sure, since its structures and spins come from semilocal functionals, and a hybrid too can misplace such a shell.", "This La has its usual valence at a charge of +1, so at −1 the last electrons may be trapped on the host's atoms beside it. Only the nearest neighbours are listed, so longer bonds may be left out.", "The remaining notes are on the crystal's structure and ground state.", "The gap in r²SCAN is typically 20 to 30% too narrow, by our tests."], "caution": "Some of these results are doubtful; see the notes after them.", "structure": {"cell": {"a": 11.414, "b": 3.555, "c": 13.841}, "sites": [["Ca", "4c", 0.1133, 0.25, 0.1718], ["Ca", "4c", 0.1403, 0.25, 0.7605], ["Ca", "4c", 0.3764, 0.25, 0.8845], ["Ca", "4c", 0.3797, 0.25, 0.46], ["C", "4c", 0.3603, 0.25, 0.0873], ["N", "4c", 0.2332, 0.25, 0.3154], ["N", "4c", 0.2672, 0.25, 0.0423], ["N", "4c", 0.4543, 0.25, 0.1318], ["N", "4c", 0.5003, 0.25, 0.6167]], "relaxed_in": "r²SCAN", "starting_structure": "a calculated one from the Materials Project"}, "values": {"host_band_gap_eV": 2.79, "stable_charges": null, "transition_levels": [{"charges": "+1/-1", "above_valence_band_eV": null, "below_conduction_band_eV": null}]}, "ground_state": {"method": "r²SCAN", "program": "our DFT code", "energy_above_hull_meV_per_atom": 0, "magnetic_order": "none"}, "notes_on_the_results": {"notes": ["Charges from +1 to −1 were calculated, in a supercell of 108 atoms whose images lie 10.7 Å apart. There, at one mean-value k-point, away from Γ, VASP relaxed 13 defect structures with PBEsol, and then, with r²SCAN, the best at each charge that the defect held. A relaxation stops, often at its first step in the second functional, once it is predicted to gain under 4 meV more in the first or 8 meV in the second, and that gain is counted. One that runs out of steps may have up to 50 meV left. The size correction (after Kumagai and Oba) uses a static permittivity of 14.1 to 16.0 by axis. Of three sites it is on the one that is lowest at a charge of +1, by 0.19 and 0.24 eV in PBEsol. Its other charges were started only there, and on another site its levels may differ. Of the four sites that Ca has, only three were calculated.", "VASP then ran HSE06 on two of the defect's structures and on the perfect cell, with the atoms held. Those are the states that were stable in r²SCAN or might become so, with any other spin that lay lowest in PBEsol but that neither of the two could hold, and the hybrid hasn't tested any other charge. The valence-band top is the perfect cell's highest level, moved by r²SCAN's step from its k-point to the true top, and the gap of 2.8 eV is HSE06's by our DFT code.", "The study in r²SCAN has these doubts. At a charge of −1, but for the move of the conduction-band bottom to HSE06's, electrons are bound hardly more deeply than in the perfect crystal, if at all, and may lie on the host. So that charge isn't counted. Whether a charge more negative than 0 is stable isn't known, since that turns on an energy that this method can't give. The hybrid ran only on its structures, so a level beside a charge of −1 isn't settled here either.", "As the Fermi level rises through the gap, the defect's charge seems to go from +1 to −1. (+1/−1) isn't settled: at a charge of 0, the search for a trapped electron found only one that has at most a quarter of its orbital on any one atom, and whose depth this method can't give. Such a carrier can still be a small polaron that one atom shares with its neighbours. By r²SCAN or r²SCAN+rVV10, with the self-interaction taken out, most that we examined had over two thirds of their orbital on seven atoms. Whatever that state's energy, the charges +1 and −1 cross 2.47 eV above the valence-band top and 0.32 eV below the conduction-band bottom, so the donor level is at least that deep. The charge of −1 may not be stable at all, since the state at a charge of 0 may lie lower.", "Counting from the valence-band top, the study from r²SCAN's energies, in the same gap, has (+1/−1) unsettled at 2.36 eV. Not all of that study's levels are settled.", "At a charge of +1, it has 5 N at 2.31 to 2.87 Å, where Ca had 5 N at 2.33 to 2.74 Å. At a charge of −1, it has 3 N at 2.38 to 2.46 Å and 1 C at 2.70 Å, where Ca had 5 N at 2.33 to 2.74 Å (of which 2 N are now 2.96 Å away).", "HSE06 often makes so wide a gap too narrow, by a few tenths of an eV or, in the widest, by over 2 eV, so levels may lie further from one edge or both than is given, and one just inside the true gap may be missed."], "on_the_method": {"known_error": "Twenty donors' levels were 0.13 eV from measured ones on average, but the eight deeper than 0.1 eV were 0.3 off and the worst 1.2."}}, "run_times": {"this_property": ["Our DFT code, r²SCAN single point (36 atoms, 20 k-points): 26 s on 4 vCPUs (Intel Xeon Platinum 8259CL).", "Our DFT code, HSE06 single point with band energies (36 atoms, 24 k-points, bands at 1 k-point): 2.7 min on 32 vCPUs (Intel Xeon).", "Our DFT code, r²SCAN single point with band energies (36 atoms, 48 k-points, bands at 4 k-points): 22 s on 4 vCPUs (AMD EPYC 9R45).", "Our DFT code, r²SCAN DFPT Γ-point phonons, permittivity and Born charges with their ground state (36 atoms, 28 k-points, further k-points of its own for the field's response): 89 s on 16 vCPUs (AMD EPYC).", "pydefect, finite-size charge corrections, 21 runs: 2 to 7 s each on 4 vCPUs, summing to 61 s.", "Its runs, timed or not, include those on the perfect crystal, and the semilocal search for the defect's structures."]}}